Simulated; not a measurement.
{"formula": "SbS", "space_group": "P-3m1", "property": "core-level shift in X-ray photoemission", "of": {"line": "S 2p", "reference": "2H-TaS₂, in space group 194"}, "method": {"name": "r²SCAN without spin–orbit coupling, with a core electron lifted to the Fermi level on one atom in a supercell of 108 atoms, and the valence electrons relaxed (ΔSCF). Our own script subtracts the reference crystal's result", "program": "VASP 6.6.1", "known_error": "In our tests on 43 lines of metals it missed the measured shifts by 0.3 eV on average, and Pd's and Pt's in intermetallics were about 0.6 too high."}, "notes": ["The sites of S are numbered as the structure lists them, and a value without a site is the mean over its atoms.", "A positive shift is a higher binding energy than the reference's. The initial-state part is from the level's depth in the ground state, and the screening part is positive where the hole is screened less well than in the reference. Satellites, vibrations and surfaces are left out.", "The level's depth is from the crystal's own cell, and the screening part from two runs of the supercell with the same settings, with the hole and without. There the hole's atom is a species of its own, and the others may have softer PAW files.", "The reference was calculated at its measured structure."], "caution": "The crystal's structure or ground state is in some doubt; see the notes after the results.", "values": {"binding_energy_from_the_fermi_level_eV": 161.73, "binding_energy_shift_eV": 0.92, "initial_state_part_eV": 1.13, "screening_part_eV": -0.21, "binding_energy_from_the_fermi_level_by_site_eV": {"S1": 161.74, "S2": 161.73, "S3": 161.73}, "binding_energy_shift_by_site_eV": {"S1": 0.93, "S2": 0.92, "S3": 0.92}, "initial_state_part_by_site_eV": {"S1": 1.16, "S2": 1.15, "S3": 1.08}, "screening_part_by_site_eV": {"S1": -0.24, "S2": -0.23, "S3": -0.16}, "counted_from": "the Fermi level", "reference_counted_from": "the Fermi level"}, "structure": {"cell": {"a": 3.955, "c": 22.839}, "sites": [["Sb", "2c", 0, 0, 0.1216], ["Sb", "2d", "1/3", "2/3", 0.2769], ["Sb", "2d", "1/3", "2/3", 0.5365], ["S", "2c", 0, 0, 0.3389], ["S", "2d", "1/3", "2/3", 0.0609], ["S", "2d", "1/3", "2/3", 0.8001]], "relaxed_in": "r²SCAN+rVV10", "starting_structure": "a calculated one from the Alexandria database"}, "ground_state": {"method": "r²SCAN+rVV10", "program": "our DFT code", "energy_above_hull_meV_per_atom": 79, "magnetic_order": "none"}, "notes_on_the_results": {"notes": ["The remaining notes are on the crystal's structure and ground state.", "Another structure of this formula, one built by analogy with a form of AsS, in space group C2/c, made of separate Sb₄S₄ molecules, lies 52 meV per atom below the crystal.", "The ground state's bands, in r²SCAN+rVV10, touch or overlap only slightly, and that functional can close a real gap."]}, "run_times": {"this_property": ["VASP, r²SCAN ground state with its core levels, 2 runs: 26 s (6 atoms, 900 k-points) and 5.2 min (12 atoms, 441 k-points) on 16 vCPUs.", "VASP, r²SCAN ΔSCF core-level binding energy from a ground state and a core-hole run, 4 runs: from 13 min (54 atoms, 48 k-points) to 43 min (108 atoms, 9 k-points) on 16 vCPUs, summing to 96 min.", "Together these used 27 vCPU-hours.", "Its runs, timed or not, include those on its reference."]}}